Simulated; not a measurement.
{"formula": "NdTeO3Br", "space_group": "P4/nmm", "property": "band gap", "method": {"name": "HSE06, without phonons or spin–orbit coupling, but for the values that name the coupling", "program": "our DFT code", "known_error": "In our tests on six semiconductors with 4f electrons in the core, HSE06's gap was narrower than the measured one, mostly an edge of absorption, by 0.35 eV on average and by up to 0.6."}, "notes": ["HSE06's band edges were sought on its k-mesh, at points where the ground state's bands lie at or near their edges, and where its own levels pointed to a narrower gap. So a place that symmetry doesn't fix is usually taken from those bands, and is only rough.", "Real 4f levels can lie within the gap, and absorb light below it.", "Coordinates of k are in the reciprocal axes of the conventional cell.", "The remaining notes are on the crystal's structure and ground state.", "Nd is calculated as trivalent, with its 4f electrons held in the core, so their moment and levels are left out. Its PAW file is pslibrary's, regenerated with an added f projector that was set by agreement with VASP.", "The ground state's values with spin–orbit coupling are our DFT code's without it, plus the changes that VASP finds in r²SCAN, since our DFT code can't add it with our PAW files that hold 4f electrons in the core."], "caution": "The crystal's structure or ground state is in some doubt; see the notes after the results.", "structure": {"origin_choice": 2, "cell": {"a": 3.881, "c": 26.481}, "sites": [["Nd", "2c", 0.25, 0.25, 0.0471], ["Nd", "2c", 0.25, 0.25, 0.709], ["Te", "2c", 0.25, 0.25, 0.2056], ["Te", "2c", 0.25, 0.25, 0.3867], ["Br", "2c", 0.25, 0.25, 0.5488], ["Br", "2c", 0.25, 0.25, 0.8916], ["O", "2a", 0.75, 0.25, 0], ["O", "2c", 0.25, 0.25, 0.2803], ["O", "4f", 0.75, 0.25, 0.2239], ["O", "4f", 0.75, 0.25, 0.3518]], "relaxed_in": "r²SCAN+rVV10", "starting_structure": "a calculated one from the Materials Project"}, "values": {"band_gap_eV": 1.07, "gap_type": "indirect", "valence_top_at": "near k = (0.43, 0, 0)", "conduction_bottom_at": "Γ", "least_direct_gap_eV": 1.36, "least_direct_gap_at": "Γ", "band_gap_with_spin_orbit_eV": 1.04, "least_direct_gap_with_spin_orbit_eV": 1.18}, "ground_state": {"method": "r²SCAN+rVV10", "program": "our DFT code", "energy_above_hull_meV_per_atom": 102, "band_gap_eV": 0.59, "band_gap_with_spin_orbit_eV": 0.55, "magnetic_order_without_4f_moments": "none"}, "notes_on_the_results": {"notes": ["The gap with spin–orbit coupling is HSE06's, less the 0.03 eV that the coupling takes from the gap in VASP's r²SCAN on this structure. That is only an estimate. The least direct gap with it is estimated in the same way. The coupling can't be added in our DFT code, since our PAW files with 4f electrons in the core are only scalar-relativistic.", "The remaining notes are on the crystal's structure and ground state.", "Another structure of this formula, one built by analogy with a form of HoTeClO₃, in space group Pnma, lies 85 meV per atom below the crystal."]}, "run_times": {"this_property": ["Our DFT code, HSE06 single point with band energies (24 atoms, 49 k-points, bands at 4 k-points): 4.5 min on 16 vCPUs (AMD EPYC)."]}}